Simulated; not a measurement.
{"formula": "Re2O4Cl5", "space_group": "P-1", "property": "refractive index and optical absorption", "method": {"name": "r²SCAN+rVV10 by independent particles, moved to HSE06's gap, without excitons, local fields, phonons or spin–orbit coupling", "program": "dft", "known_error": "We have no test on magnets, and in our tests on 54 other crystals with direct gaps over 1.2 eV, it missed the refractive index measured below the gap by 3% on average."}, "notes": ["In a magnet one shift for all transitions is crude, and those within an ion's own shell, which colour many such crystals, are missing. If p, d or f levels of Re form a band edge, spin–orbit coupling mixes them, which can brighten a weak or forbidden transition, though not one that parity forbids, and can shrink the spread between polarisations.", "Spin–orbit coupling, which is left out, may change the gap and this spectrum.", "The onsets rest on HSE06's gap, which is too narrow in such crystals, and leave out excitons, which lower a real edge and so take back much of that error, or reverse it. In our two tests, that gap lay 0.3 and 0.4 eV above the measured edge of absorption.", "The remaining notes are on the crystal's structure and ground state.", "r²SCAN+rVV10 can choose the wrong magnetic order, or give one to a crystal that really has none."], "caution": "The crystal's structure or ground state is in some doubt; see the notes after the results.", "structure": {"cell": {"a": 5.409, "b": 8.745, "c": 10.932, "alpha": 67.88, "beta": 79.45, "gamma": 78.21}, "sites": [["Re", "2i", 0.1594, 0.1048, 0.1915], ["Re", "2i", 0.2954, 0.598, 0.645], ["O", "2i", 0.0329, 0.5622, 0.6036], ["O", "2i", 0.2086, 0.7525, 0.713], ["O", "2i", 0.4177, 0.0107, 0.1262], ["O", "2i", 0.5006, 0.6645, 0.5056], ["Cl", "2i", 0.0666, 0.1125, 0.7019], ["Cl", "2i", 0.0944, 0.8037, 0.9754], ["Cl", "2i", 0.2596, 0.3713, 0.1158], ["Cl", "2i", 0.2797, 0.067, 0.3918], ["Cl", "2i", 0.4705, 0.3664, 0.7886]], "relaxed_in": "r²SCAN+rVV10", "starting_structure": "a calculated one from the Materials Project"}, "values": {"refractive_index_at_long_wavelengths": 2.05, "electronic_permittivity": 4.2, "refractive_index_at_589_nm": 2.18, "refractive_index_at_589_nm_by_polarisation": {"at 48° from a": 2.05, "at 40° from b": 2.2, "at 50° from c": 2.28}, "birefringence_at_long_wavelengths": 0.127, "birefringence_at_589_nm": 0.236, "abbe_number": null, "onset_of_direct_absorption_at_1_per_μm_eV": 2.29, "onset_above_band_gap_eV": 0.01, "onset_of_direct_absorption_at_10_per_μm_eV": 3.56, "direct_absorption_at_589_nm_per_μm": 0, "efficiency_of_an_ideal_solar_cell_0.5_μm_thick_by_direct_absorption_percent": 7.7}, "ground_state": {"method": "r²SCAN+rVV10", "program": "dft", "energy_above_hull_meV_per_atom": 4, "magnetic_order": "antiferromagnetic"}, "notes_on_the_results": {"notes": ["Every transition is moved up by 1.01 eV, which makes the least direct gap 2.29 eV, as in HSE06. That is also its band gap, to within 0.02 eV.", "The transition across r²SCAN+rVV10's least direct gap is weak: its Kane energy 2|p|²/m is 0.03 eV, as a mean over polarisations. That is summed over the 2 transitions within about 0.03 eV of the lowest. No transition at that point up to 3.0 eV higher has a mean Kane energy of 1 eV.", "Some polarisation reaches 1 per μm at 2.29 eV, and each has done so by 2.73 eV. But they don't all reach it at once until 3.73 eV.", "Up to 9 eV, the mean ε₂, smoothed by 0.1 eV, has 5 peaks, of which the lowest in energy and the most prominent are 3.2 at 3.7 eV, 3.2 at 4.7 eV, 3.9 at 6.6 eV and 5.0 at 8.5 eV.", "The mean index rises by 0.0406 from 656 to 486 nm, for an Abbe number of 29.0, which doesn't count, since the crystal absorbs at or near those wavelengths.", "Sunlight (AM1.5G) offers 9.4 mA/cm² above the band gap of 2.27 eV, of which a film 500 nm thick on a mirror, with no reflection at its front, absorbs 4.3. With only the radiative loss of a perfect absorber with that gap, a film's efficiency would be 7.7%.", "The remaining notes are on the crystal's structure and ground state.", "Where a spin is spread over several atoms, as here, the gap in r²SCAN+rVV10 was typically about half of HSE06's in our tests."]}, "run_times": {"this_property": ["HSE06 single point with band energies (44 atoms, 6 k-points, bands at 8 k-points, spin-polarised): 2.6 min on 32 vCPUs (Intel Xeon).", "r²SCAN+rVV10 single point with independent-particle optics (44 atoms, 48 k-points, 394 bands, k·p interpolation between the k-points, spin-polarised): 6.2 min on 16 vCPUs (Intel Xeon).", "r²SCAN+rVV10 single point with independent-particle optics (44 atoms, 48 k-points, 1 k-point for the optics, 102 empty bands, spin-polarised): 7.9 min on 16 vCPUs (Intel Xeon).", "Together these used 5.2 vCPU-hours."]}}